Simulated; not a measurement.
{"formula": "NaSr3NbO6", "space_group": "R-3c", "property": "Bader charges", "method": {"name": "r²SCAN, with Bader's analysis of the density", "program": "our DFT code", "known_error": "In our tests on over 100 crystals, our DFT code's and VASP's mean charges of an element differed by 0.01 e in the median, and by about 0.3 e at most, in perchlorates, where our DFT code's match a calculation with all the electrons."}, "notes": ["A Bader charge is not an oxidation state: in a salt it's usually smaller, and in an alloy it also counts how the atoms share the space.", "Our own script averages the atoms' charges, and gives any maximum of the density on a bond between two like atoms of a non-metal or metalloid to those atoms.", "The remaining notes are on the crystal's structure and ground state.", "In a wide-gap oxide of Ti, V, Nb, Ta, Mo or W, the gap in r²SCAN is typically 0 to 15% below the measured edge of absorption, by our tests."], "structure": {"cell": {"a": 9.781, "c": 11.579}, "sites": [["Na", "6a", 0, 0, 0.25], ["Sr", "18e", 0.3522, 0, 0.25], ["Nb", "6b", 0, 0, 0], ["O", "36f", 0.0256, 0.1792, 0.4004]], "relaxed_in": "r²SCAN", "starting_structure": "a calculated one from the Materials Project"}, "values": {"mean_charges_e": {"Na": 0.86, "Sr": 1.59, "Nb": 2.78, "O": -1.4}, "mean_basin_volumes_Å3": {"Na": 8.1, "Sr": 16.9, "Nb": 8.8, "O": 15.4}}, "ground_state": {"method": "r²SCAN", "program": "our DFT code", "energy_above_hull_meV_per_atom": 0, "magnetic_order": "none"}, "run_times": {"this_property": ["Our DFT code, r²SCAN single point with Bader charges (22 atoms, 128 k-points): 33 s on 4 vCPUs (AMD EPYC)."]}}